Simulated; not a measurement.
{"material": "amorphous SiO₂/largely crystalline HfO₂ with an oxide layer of 75% Ac and 25% Y", "family": "dipole layers between amorphous silica and largely crystalline hafnia", "design": {"dopant": "Y", "codopant": "Ac", "share": 75}, "added_cations_1e14_per_cm2": {"Ac": 5.44, "Y": 1.81}, "method": "Learned potentials made this structure. NEP89 quenched the two films, and PET-MAD relaxed them, and then, with every mass set to 25 u, melted the middle of the stack at 5000 K, held it at 3200 K for 4.5 ps, cooled it to 1400 K in 9 ps and then to 100 K, and relaxed it. r²SCAN at 500 eV (PAW, Γ point, dipole correction) then relaxed it for up to 12 steps, towards 0.12 eV/Å. Atoms tagged 0 stayed where the potentials put them, and those tagged 2 moved as one body. The undoped stacks' and crystalline oxides' values were calculated beforehand in the DFT code, with the same PAW files. A threshold shift is the vacuum step of a blank, which is the same stack with a layer of HfO₂, less this stack's.", "check_against_measurements": "This method missed its check: for six elements, differences between mean shifts were 0.32 V off, where 0.25 was allowed and predicting no change gives 0.44. That supports a large change's direction, and not its size. The other quantities are unchecked. No measured shift was compared for Ac. Measured with Y alone, in other stacks: −0.14 V for 0.1 nm of its oxide, and −0.22 V for 0.7 nm (Zheng et al., IEEE Transactions on Electron Devices, 2022).", "limits": "There is no silicon channel, gate metal or fixed charge, and the layer was put at the interface by hand. The potentials have no explicit long-range electrostatics. PET-MAD's energies favour large dipoles more than r²SCAN's do, so it probably exaggerates differences between layers. The slab's free faces can set its gap. The melt's height is fixed by an assumed volume for each oxide, which the added thickness mostly repeats.", "note": "This is one small glass. Its step scatters from glass to glass by 0.6 to 1.2 V, depending on the layer, so only the mean of many is a prediction. A state's shares are as the DFT code divides it among the atoms, and another division would give other shares.", "zero_of_the_shifts": "The blank only adds HfO₂ to HfO₂, which should shift nothing, yet its vacuum step lies 0.26 ± 0.05 V from that of the stack with no layer, for an unknown cause. So the zero of these shifts is unsure by about that much, and those from the blank were mostly more negative than the measured ones.", "threshold_shift_of_all_cells_V": {"mean": -0.555, "standard_error": 0.07, "cells": 128, "mean_from_the_stack_with_no_layer": -0.291}, "r2SCAN": {"vacuum_step_hafnia_less_silica_eV": -1.215, "slab_gap_eV": 4.394, "highest_filled_state_shares": {"O": 0.94, "Si": 0.0, "Hf": 0.04, "Ac": 0.01, "Y": 0.0}, "lowest_empty_state_shares": {"O": 0.47, "Si": 0.0, "Hf": 0.5, "Ac": 0.03, "Y": 0.0}, "threshold_shift_V": -0.68, "largest_force_left_eV_per_angstrom": 0.317, "dopants": {"Ac": {"effective_coordination_number": 6.66, "oxygen_bond_angstrom": 2.595, "share_of_its_oxygens_on_Si": 0.44, "share_of_its_oxygens_on_Hf": 0.62}, "Y": {"effective_coordination_number": 5.45, "oxygen_bond_angstrom": 2.28, "share_of_its_oxygens_on_Si": 0.6, "share_of_its_oxygens_on_Hf": 0.3}}, "Si_O_Si_bridges": 41, "oxygens_on_one_Si": 14, "O_O_bonds": 0}, "structure_from_the_learned_potentials": {"cell_angstrom": [10.5, 10.5, 30.0], "elements": "O O O O Si Si O Si Si Si Si O O Si O O O O Si O O O Si O O O Si Si O Si Si Si Si O O O O Si O O O Si O Si O O O O Si O O O O O O Si Si O Si O O O O O Si O O O O Si O O Hf O O O O O O O O O O O O O O Hf O Hf O Hf O O Hf O O O O O Hf Hf O Hf O O O O O Hf O Hf Hf Hf O Hf O Hf O Hf O O O O O O Hf Hf Hf O Hf O O O Hf Hf Hf O O O O Hf Hf O Ac Ac Ac O Ac Y O O Ac Ac O O O O O O O O Y O", "tags": "11100110101111110100100100100100010101110111101110000011010011101010010111211112112221122211221212112121222222211222121212121112221211212112111211111111111111111111", "positions_angstrom": [[1.553, 3.973, 11.145], [0.367, 7.887, 13.002], [8.823, 6.881, 11.941], [1.158, 9.436, 7.383], [10.282, 9.322, 8.189], [7.409, 6.003, 12.186], [1.662, 1.035, 14.847], [3.871, 9.848, 6.697], [1.237, 4.056, 12.729], [7.702, 5.45, 6.648], [3.422, 0.436, 9.502], [4.576, 6.991, 11.088], [0.799, 6.45, 10.664], [0.211, 1.618, 14.391], [6.104, 9.15, 11.809], [1.636, 3.917, 15.792], [6.388, 6.367, 6.449], [1.862, 0.864, 9.76], [8.786, 3.986, 9.042], [4.925, 8.612, 6.527], [10.25, 4.548, 9.308], [4.45, 1.598, 9.018], [5.206, 7.167, 7.21], [4.163, 0.115, 10.954], [5.641, 7.363, 8.775], [8.546, 9.056, 5.609], [2.96, 4.674, 15.115], [4.771, 2.083, 7.505], [7.656, 3.997, 5.914], [1.136, 4.995, 9.951], [1.164, 9.407, 5.771], [3.706, 4.853, 8.105], [9.131, 0.048, 6.012], [4.79, 4.938, 9.322], [3.899, 6.18, 7.17], [9.632, 1.181, 10.742], [9.299, 10.493, 7.642], [8.239, 1.91, 11.271], [5.449, 0.62, 13.329], [7.648, 4.762, 13.092], [9.624, 7.906, 7.728], [0.53, 0.304, 10.61], [0.162, 5.304, 12.927], [5.609, 0.214, 11.717], [3.912, 8.37, 13.201], [0.422, 7.996, 5.363], [2.575, 4.502, 13.504], [6.843, 5.822, 10.687], [5.477, 6.263, 9.951], [3.931, 3.467, 7.273], [6.352, 2.299, 7.373], [4.395, 0.877, 6.462], [0.125, 0.099, 5.306], [2.744, 9.601, 5.512], [6.825, 1.015, 10.987], [5.416, 10.405, 14.858], [9.46, 7.758, 6.093], [9.906, 0.202, 14.22], [7.792, 2.586, 6.719], [8.871, 6.288, 5.873], [8.206, 1.984, 12.872], [8.168, 3.312, 10.401], [6.397, 7.032, 12.984], [8.246, 1.367, 5.73], [5.128, 7.88, 12.332], [8.867, 2.793, 7.931], [1.088, 10.441, 12.039], [2.251, 5.004, 8.804], [7.91, 5.144, 8.254], [10.463, 6.68, 12.029], [3.472, 9.816, 8.285], [0.013, 9.475, 9.776], [6.935, 1.024, 17.984], [2.694, 7.672, 18.877], [1.593, 9.559, 24.692], [0.466, 2.739, 13.242], [8.419, 9.554, 21.021], [3.171, 4.126, 18.974], [8.79, 1.182, 18.698], [6.835, 6.061, 24.694], [10.496, 9.085, 19.33], [0.833, 5.586, 17.643], [1.907, 7.809, 22.875], [9.651, 9.564, 24.642], [9.647, 6.068, 24.649], [0.855, 3.989, 20.128], [8.753, 2.589, 21.034], [5.688, 0.811, 24.263], [4.438, 4.318, 22.682], [8.28, 6.064, 23.173], [9.107, 4.656, 15.938], [1.969, 9.596, 19.444], [4.438, 0.811, 22.677], [7.163, 4.313, 22.879], [7.161, 4.879, 18.018], [7.162, 0.812, 22.878], [5.822, 5.416, 19.445], [4.394, 6.071, 24.64], [8.256, 6.053, 21.038], [8.87, 8.119, 15.516], [5.692, 4.313, 24.266], [4.698, 0.983, 20.574], [7.162, 7.813, 22.881], [4.547, 4.236, 20.511], [1.911, 0.811, 22.875], [9.69, 0.813, 22.688], [9.649, 2.562, 24.643], [6.836, 9.563, 24.695], [1.908, 4.315, 22.869], [3.026, 9.56, 23.159], [4.394, 9.564, 24.632], [9.443, 0.745, 20.521], [1.954, 2.446, 19.539], [0.445, 0.811, 24.27], [9.689, 4.315, 22.69], [5.687, 7.812, 24.267], [3.28, 2.567, 21.117], [0.446, 4.312, 24.27], [6.798, 3.039, 17.404], [0.443, 7.81, 24.273], [0.18, 6.4, 20.3], [1.592, 6.058, 24.693], [3.454, 1.126, 18.99], [1.592, 2.565, 24.686], [5.26, 8.268, 17.576], [5.745, 2.632, 20.229], [10.48, 3.798, 17.073], [3.028, 6.063, 23.161], [8.278, 9.563, 23.171], [4.395, 2.564, 24.631], [9.496, 4.484, 20.609], [6.836, 2.562, 24.69], [7.91, 7.557, 18.679], [2.14, 9.972, 17.573], [8.28, 2.562, 23.169], [9.172, 7.777, 20.248], [3.027, 2.564, 23.157], [0.932, 0.818, 20.25], [6.826, 6.065, 16.532], [9.69, 7.81, 22.689], [9.009, 4.344, 18.65], [1.858, 5.823, 19.373], [7.109, 8.067, 16.747], [4.437, 7.811, 22.679], [3.285, 1.781, 16.448], [0.168, 6.52, 15.304], [8.425, 9.168, 13.349], [2.891, 6.231, 15.551], [7.424, 3.236, 14.766], [2.058, 9.498, 13.656], [1.047, 2.172, 17.782], [3.34, 5.945, 20.92], [10.232, 10.199, 16.792], [5.192, 7.841, 19.996], [7.772, 10.014, 17.071], [3.453, 9.639, 20.878], [6.424, 9.141, 14.901], [9.855, 2.205, 15.672], [6.0, 10.466, 19.433], [4.255, 3.784, 15.432], [5.847, 1.062, 15.954], [1.293, 8.592, 15.54], [3.255, 8.195, 16.59], [3.886, 10.039, 15.281]]}, "structure_after_r2SCAN": {"cell_angstrom": [10.5, 10.5, 30.0], "elements": "O O O O Si Si O Si Si Si Si O O Si O O O O Si O O O Si O O O Si Si O Si Si Si Si O O O O Si O O O Si O Si O O O O Si O O O O O O Si Si O Si O O O O O Si O O O O Si O O Hf O O O O O O O O O O O O O O Hf O Hf O Hf O O Hf O O O O O Hf Hf O Hf O O O O O Hf O Hf Hf Hf O Hf O Hf O Hf O O O O O O Hf Hf Hf O Hf O O O Hf Hf Hf O O O O Hf Hf O Ac Ac Ac O Ac Y O O Ac Ac O O O O O O O O Y O", "tags": "11100110101111110100100100100100010101110111101110000011010011101010010111211112112221122211221212112121222222211222121212121112221211212112111211111111111111111111", "positions_angstrom": [[1.63, 3.984, 11.121], [0.614, 7.927, 12.994], [8.992, 6.965, 11.949], [1.158, 9.436, 7.383], [10.282, 9.322, 8.189], [7.586, 6.059, 12.147], [2.177, 1.149, 14.72], [3.871, 9.848, 6.697], [1.476, 4.141, 12.72], [7.702, 5.45, 6.648], [3.477, 0.404, 9.515], [4.656, 6.902, 11.119], [0.874, 6.464, 10.646], [0.683, 1.764, 14.511], [6.267, 9.034, 11.638], [2.259, 3.959, 15.741], [6.388, 6.367, 6.449], [1.932, 0.829, 9.828], [8.786, 3.986, 9.042], [4.925, 8.612, 6.527], [10.247, 4.548, 9.335], [4.45, 1.598, 9.018], [5.206, 7.167, 7.21], [4.27, 0.024, 10.909], [5.641, 7.363, 8.775], [8.546, 9.056, 5.609], [3.48, 4.747, 14.937], [4.771, 2.083, 7.505], [7.656, 3.997, 5.914], [1.148, 5.001, 9.953], [1.164, 9.407, 5.771], [3.706, 4.853, 8.105], [9.131, 0.048, 6.012], [4.84, 4.933, 9.289], [3.899, 6.18, 7.17], [9.72, 1.22, 10.626], [9.299, 10.493, 7.642], [8.298, 1.863, 11.187], [5.674, 0.561, 13.134], [7.916, 4.754, 12.939], [9.624, 7.906, 7.728], [0.572, 0.287, 10.602], [0.398, 5.376, 12.968], [5.783, 0.089, 11.567], [4.128, 8.396, 13.176], [0.422, 7.996, 5.363], [2.873, 4.599, 13.378], [6.972, 5.889, 10.645], [5.554, 6.241, 9.947], [3.931, 3.467, 7.273], [6.352, 2.299, 7.373], [4.395, 0.877, 6.462], [0.125, 0.099, 5.306], [2.744, 9.601, 5.512], [6.953, 0.922, 10.797], [5.83, 10.495, 14.701], [9.46, 7.758, 6.093], [10.3, 0.402, 14.411], [7.792, 2.586, 6.719], [8.871, 6.288, 5.873], [8.301, 1.801, 12.791], [8.162, 3.29, 10.379], [6.515, 6.963, 12.996], [8.246, 1.367, 5.73], [5.303, 7.826, 12.3], [8.867, 2.793, 7.931], [0.968, 10.374, 12.072], [2.251, 5.004, 8.804], [7.91, 5.144, 8.254], [10.621, 6.727, 12.055], [3.472, 9.816, 8.285], [0.042, 9.46, 9.768], [7.672, 1.354, 18.268], [3.434, 7.845, 18.87], [2.586, 9.702, 24.708], [0.736, 2.839, 13.302], [9.32, 9.681, 21.073], [4.049, 4.221, 18.928], [9.544, 1.303, 18.804], [7.829, 6.203, 24.711], [11.284, 9.379, 19.379], [1.667, 5.665, 17.654], [2.901, 7.951, 22.891], [10.644, 9.706, 24.658], [10.641, 6.211, 24.666], [1.777, 4.205, 20.27], [9.682, 2.724, 21.083], [6.682, 0.954, 24.28], [5.431, 4.461, 22.698], [9.273, 6.207, 23.189], [9.654, 4.908, 16.236], [2.8, 9.823, 19.375], [5.431, 0.954, 22.693], [8.157, 4.456, 22.895], [8.121, 5.063, 17.742], [8.156, 0.955, 22.895], [6.791, 5.48, 19.365], [5.387, 6.214, 24.656], [9.163, 6.234, 21.065], [9.439, 8.382, 15.529], [6.685, 4.455, 24.283], [5.463, 0.995, 20.567], [8.155, 7.956, 22.898], [5.496, 4.35, 20.355], [2.904, 0.954, 22.891], [10.683, 0.955, 22.705], [10.643, 2.705, 24.66], [7.83, 9.706, 24.711], [2.902, 4.458, 22.885], [4.019, 9.703, 23.175], [5.388, 9.706, 24.648], [10.36, 0.848, 20.567], [2.806, 2.64, 19.629], [1.439, 0.953, 24.286], [10.682, 4.458, 22.706], [6.681, 7.955, 24.284], [4.26, 2.709, 21.116], [1.439, 4.454, 24.287], [7.544, 3.206, 17.269], [1.436, 7.952, 24.289], [1.004, 6.598, 20.184], [2.585, 6.2, 24.709], [4.132, 1.1, 19.024], [2.586, 2.707, 24.702], [5.834, 8.446, 17.522], [6.542, 2.573, 19.815], [11.196, 3.898, 17.141], [4.022, 6.205, 23.178], [9.271, 9.705, 23.187], [5.388, 2.706, 24.647], [10.369, 4.65, 20.622], [7.83, 2.705, 24.707], [8.75, 7.792, 18.573], [2.75, 10.097, 17.474], [9.273, 2.705, 23.186], [9.974, 7.944, 20.157], [4.02, 2.707, 23.173], [1.824, 1.008, 20.361], [7.401, 6.34, 16.47], [10.684, 7.952, 22.705], [9.833, 4.368, 18.736], [2.697, 5.97, 19.338], [7.671, 8.342, 16.649], [5.431, 7.954, 22.695], [3.825, 1.822, 16.386], [0.684, 6.652, 15.296], [8.94, 9.482, 13.217], [3.464, 6.29, 15.408], [7.39, 3.304, 14.666], [2.384, 9.617, 13.606], [1.816, 2.39, 17.937], [4.31, 6.034, 20.848], [10.716, 10.254, 16.844], [5.978, 7.929, 19.914], [8.184, 10.34, 17.103], [4.279, 9.749, 20.911], [6.924, 9.299, 14.809], [10.523, 2.358, 15.878], [6.815, 10.461, 19.585], [4.825, 3.861, 15.089], [6.214, 1.289, 15.617], [1.834, 8.691, 15.484], [3.844, 8.266, 16.482], [4.351, 10.068, 15.217]]}, "run_times": ["melt and quench of 2 cells with the learned potential PET-MAD, 64 runs (164 atoms): 2,298 to 8,428 s each on 4 vCPUs (AMD EPYC, Intel Xeon).", "r²SCAN relaxation, 128 runs (164 atoms): 363 to 3,059 s each on 16 vCPUs (AMD EPYC, Intel Xeon).", "HSE06 single point, 4 runs (164 atoms): 1,008 to 1,417 s each on 16 vCPUs (AMD EPYC, Intel Xeon)."]}